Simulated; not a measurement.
{"formula": "RbCaPbF7", "space_group": "Cmcm", "property": "spin–orbit splittings at the band edges", "method": {"name": "r²SCAN with spin–orbit coupling", "program": "dft", "known_error": "In our tests on 11 semiconductors with no atom heavier than tellurium, r²SCAN's split-off energies were typically 5% under the measured ones (in Carrier and Wei, arXiv:cond-mat/0403409), while its gaps are usually too narrow, and its spin splittings have had only one test against measurement (Sakano et al., arXiv:1205.3005)."}, "notes": ["The bands, and so the gap, were made self-consistent with spin–orbit coupling, with no atom moved.", "The crystal has an inversion, which with time reversal keeps every level twofold, so no band's spins are split.", "Coordinates of k are in the reciprocal axes of the conventional cell.", "The remaining notes are on the crystal's structure and ground state.", "The gap of a halide in r²SCAN is typically 25 to 35% too narrow, by our tests."], "structure": {"cell": {"a": 6.943, "b": 11.219, "c": 8.642}, "sites": [["Rb", "4a", 0, 0, 0], ["Ca", "4c", 0, 0.3103, 0.25], ["Pb", "4c", 0, 0.6974, 0.25], ["F", "4c", 0, 0.5104, 0.25], ["F", "8f", 0, 0.2919, 0.5093], ["F", "8g", 0.1789, 0.8547, 0.25], ["F", "8g", 0.2015, 0.1441, 0.25]], "relaxed_in": "r²SCAN", "starting_structure": "a guess, made by putting other elements into another crystal's structure, and relaxing or resizing it with learned potentials"}, "values": {"r²SCAN_gap_without_the_coupling_eV": 3.71, "r²SCAN_gap_with_the_coupling_eV": 3.74, "valence_top_at": "zone-boundary point k = (0, 1, 0)", "conduction_bottom_at": "Γ", "valence_spin_splitting_meV": 0, "valence_spin_splitting_coefficient_α_eV_Å": 0, "conduction_spin_splitting_meV": 0, "conduction_spin_splitting_coefficient_α_eV_Å": 0}, "ground_state": {"method": "r²SCAN", "program": "dft", "energy_above_hull_meV_per_atom": 0, "magnetic_order": "none"}, "notes_on_the_results": {"notes": ["Without the coupling, neither edge is a threefold level that lies clear of the other bands, so no split-off energy is given."]}, "run_times": {"this_property": ["r²SCAN+SOC single point with band energies (20 atoms, 36 k-points, with a search for the band edges over many further k-points): 32 s on 16 vCPUs (Intel Xeon)."]}}